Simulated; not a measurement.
{"formula": "Ag2Sc2NpSe6", "space_group": "C2/m", "property": "electric field gradients and quadrupole couplings", "method": {"name": "r²SCAN+rVV10", "program": "dft", "known_error": "In our tests on 74 crystals, none a known magnet or with a U, 83 quadrupole couplings lay typically 10% from the measured ones, but small ones can be far off, and in four salts with nearly degenerate d orbitals Fe's Mössbauer splittings were mostly 1.6 to 3 times too large."}, "notes": ["The gradients are for atoms at rest. Vzz is the tensor's principal value of largest size. A coupling is the size of eQVzz/h, for the isotope's tabulated quadrupole moment Q (Stone, IAEA, INDC(NDS)-0833, 2021). A site's number counts its element's sites in the structure's order.", "Spin–orbit coupling is left out, which can move the gradients at and beside Np. In our tests it moved some heavy elements' by next to nothing, and Bi's in Bi₂Se₃ by over half.", "The gradients are those of the magnetic state, whose order, uneven filling of the orbitals or slight distortion can give a site a gradient or an asymmetry that the structure's symmetry forbids. Where it makes a site's atoms differ, the largest is given. An NQR line leaves out the hyperfine field of that order, which would split it.", "The remaining notes are on the crystal's structure and ground state.", "A partly filled 5f shell has several states in r²SCAN, and a calculation can end in one that is up to 0.1 eV per atom above the lowest, with another gap and another ranking of the magnetic orders.", "The ground state's moments on neptunium are the spins alone, without the orbital moments that spin–orbit coupling brings. The real moments on neptunium, and their order, may be quite different, or they may vanish.", "r²SCAN puts the filled 5f levels of neptunium too high and the empty ones too low, so the real gap may be much wider than r²SCAN's.", "r²SCAN+rVV10 can choose the wrong magnetic order, or give one to a crystal that really has none."], "caution": "Some of these results are doubtful; see the notes after them.", "structure": {"cell": {"a": 6.849, "b": 11.987, "c": 6.685, "beta": 102.45}, "sites": [["Ag", "4g", 0, 0.1229, 0], ["Sc", "4h", 0, 0.3325, 0.5], ["Np", "2c", 0, 0, 0.5], ["Se", "4i", 0.2995, 0, 0.2676], ["Se", "8j", 0.2218, 0.1739, 0.7327]], "relaxed_in": "r²SCAN+rVV10", "starting_structure": "a calculated one from the Alexandria database"}, "values": {"sites": {"Ag": {"Vzz_1e21_V_per_m2": -6.45, "asymmetry": 0.67}, "Sc": {"Vzz_1e21_V_per_m2": 0.74, "asymmetry": 0.13, "Vzz_axis": "towards a neighbouring Se", "isotope": "45Sc", "quadrupole_coupling_size_MHz": 3.91, "highest_NQR_line_MHz": 0.836}, "Np": {"Vzz_1e21_V_per_m2": null}, "Se1": {"Vzz_1e21_V_per_m2": 9.49, "asymmetry": 0.82}, "Se2": {"Vzz_1e21_V_per_m2": 7.93, "asymmetry": 0.08}}}, "ground_state": {"method": "r²SCAN+rVV10", "program": "dft", "energy_above_hull_meV_per_atom": 39, "magnetic_order": "antiferromagnetic"}, "notes_on_the_results": {"notes": ["In 10²¹ V/m², Vzz comes out as +17.4 (asymmetry 0.17) at Np. That isn't given as a value, since the f shell may be partly filled, and this calculation can't be relied on for which of its orbitals are filled.", "Where the asymmetry is near 1, Vzz's sign and axis say little."]}, "run_times": {"this_property": ["r²SCAN+rVV10 single point with electric field gradients (22 atoms, 96 k-points, spin-polarised): 8.6 min on 16 vCPUs (Intel Xeon)."]}}